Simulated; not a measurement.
{"formula": "TiNbF6", "space_group": "I4/mmm", "property": "dielectric response", "method": {"name": "r²SCAN+U (U = 1.4 eV on Ti) finite displacements for the vibrations and the Born charges, by forces and Berry phases, and HSE06 perturbation theory for the electronic permittivity, at 0 K, in its magnetic order", "program": "dft", "known_error": "In our tests of this method on magnetic insulators in which HSE06 gave a value, most of them with a U, the electronic permittivity was typically 5% from the measured one (12 crystals, whose mean errors reached 10%), and the static one typically 7% (15, many measured at room temperature, whose mean errors reached 21%), but no tested crystal had a moment on a 4d or 5d metal."}, "notes": ["Perturbation theory here doesn't take r²SCAN with spin, so the electronic permittivity is HSE06's, on the same structure.", "The indices and the reflectance, at normal incidence, hold well below the gap and above the vibrations, and the polarisability is by Clausius and Mossotti's relation. A single permittivity is a mean over directions, and the single index and the reflectance follow from the mean electronic permittivity. The principal indices are listed lowest first, and the birefringence is their spread.", "Tensors have x along a and y in the plane of a and b, and a Born tensor is that of the atom at its site's listed position, with a row for each direction of the field. An element's sites are numbered in the structure's order.", "The listed frequencies are harmonic, at Γ and transverse, with each degenerate set given once, and a negative one is imaginary. Stability away from Γ wasn't calculated.", "The remaining notes are on the crystal's structure and ground state.", "r²SCAN+U can choose the wrong magnetic order, or give one to a crystal that really has none.", "With a U, an order of the d orbitals can distort a crystal far more than it really does."], "caution": "Some of these results are doubtful; see the notes after them.", "values": {"static_permittivity": 5.78, "electronic_permittivity": 2.82, "ionic_permittivity": 2.96, "refractive_index": 1.68, "principal_refractive_indices": [1.637, 1.637, 1.762], "birefringence": 0.124, "reflectance_below_the_gap": 0.064, "electronic_polarisability_Å3_per_formula_unit": 12.0, "static_permittivity_tensor": [[5.68, 0, 0], [0, 5.68, 0], [0, 0, 5.98]], "electronic_permittivity_tensor": [[2.68, 0, 0], [0, 2.68, 0], [0, 0, 3.1]], "born_charges_e": [{"site": "Ti", "mean": 4.8, "tensor": [[4.23, 0, 0], [0, 4.23, 0], [0, 0, 5.93]]}, {"site": "Nb", "mean": 2.92, "tensor": [[3.59, 0, 0], [0, 3.59, 0], [0, 0, 1.58]]}, {"site": "F1", "mean": -1.32, "tensor": [[-0.57, 0, 0], [0, -0.57, 0], [0, 0, -2.83]]}, {"site": "F2", "mean": -1.27, "tensor": [[-1.67, -1.11, 0], [-1.11, -1.67, 0], [0, 0, -0.46]]}], "infrared_active_frequencies_cm-1": [170, 221, 232, 330, 339, 503, 522], "permittivity_that_each_adds": [0.01, 0.63, 0.2, 0.08, 0.22, 1.14, 0.68], "other_optical_frequencies_cm-1": [-19, -8, 179, 206, 227, 511, 518, 547], "highest_polar_longitudinal_frequency_cm-1": 678}, "structure": {"cell": {"a": 5.728, "c": 8.09}, "sites": [["Ti", "2a", 0, 0, 0], ["Nb", "2b", 0, 0, 0.5], ["F", "4e", 0, 0, 0.2381], ["F", "8h", 0.2489, 0.2489, 0]], "relaxed_in": "r²SCAN+U (U = 1.4 eV on Ti)", "starting_structure": "a calculated one from the Open Quantum Materials Database"}, "ground_state": {"method": "r²SCAN+U", "program": "dft", "energy_above_hull_meV_per_atom": 70, "magnetic_order": "ferromagnetic"}, "notes_on_the_results": {"notes": ["Of the 2.96 that the ions add to the mean permittivity, 1.14 comes from the vibration at 503 cm⁻¹ (kinetic energy 82% F and 11% Nb), 0.68 from that at 522 cm⁻¹ (74% F and 23% Ti) and 0.63 from that at 221 cm⁻¹ (71% F and 26% Nb).", "The lowest optical vibration's kinetic energy is 100% F, and the highest one's 100% F.", "The lowest frequency is too near zero to tell whether the crystal would distort, since for such a vibration a real one under 29 cm⁻¹ can't be told from an imaginary one.", "By site, the lowest vibration's kinetic energy is 100% F2.", "Where the gap without exact exchange is narrow or closed, as it is here, HSE06's electronic permittivity can be far off.", "The structure's symmetry forbids piezoelectricity.", "For comparison, the crystal was relaxed again and calculated wholly in PBEsol, with a U of 3.5 eV on Nb and 4 eV on Ti. Its volume there is 1.3% larger. Its gap on the k-mesh is then 2.27 eV. That gives a mean electronic permittivity of 2.66 and a static one of 5.57, with the lowest vibration at 22i cm⁻¹. That relaxation, and any run in PBEsol with phonons or Berry phases, count in this record's times, but not in its values.", "The remaining notes are on the crystal's structure and ground state.", "The crystal's structure is within 0.1 Å of space group Fm-3m.", "The crystal's relaxation began in space group Fm-3m with 8 atoms in the primitive cell, and didn't keep that symmetry.", "The crystal has moments on Nb, which has no U, and in our tests on such compounds the gap in r²SCAN+U was typically a third of HSE06's."]}, "run_times": {"this_property": ["r²SCAN+U finite-difference Γ-point phonons with their ground state (8 atoms, 192 k-points, spin-polarised): 77 s on 16 vCPUs (Intel Xeon).", "r²SCAN+U single point with Berry-phase polarisation, 9 runs (8 atoms, 7×7×7 k-mesh, spin-polarised): 10 to 48 s each on 4 vCPUs, summing to 4.2 min.", "r²SCAN+U single point with Berry-phase polarisation, 2 runs (8 atoms, 7×7×7 k-mesh, spin-polarised): 21 to 28 s each on 16 vCPUs (Intel Xeon).", "HSE06 single point (8 atoms, 75 k-points, spin-polarised): 50 s on 16 vCPUs (Intel Xeon).", "HSE06 DFPT permittivity and Born charges with their ground state (8 atoms, 75 k-points, further k-points of its own for the field's response, spin-polarised): 2.7 min on 32 vCPUs (Intel Xeon).", "PBEsol+U single point, 4 runs (8 atoms, 75 k-points, spin-polarised): from 5 s to 10 s (light settings) on 4 vCPUs, summing to 34 s.", "PBEsol+U search for the lowest filling of the orbitals, 2 runs (8 atoms, 16 k-points, spin-polarised, light settings): 4 to 25 s each on 4 vCPUs (Intel Xeon).", "PBEsol+U relaxation (8 atoms, 75 k-points, spin-polarised, 8 steps): 23 s on 4 vCPUs (Intel Xeon).", "PBEsol+U relaxation (8 atoms, 7×7×7 k-mesh, spin-polarised, 2 steps): 9 s on 16 vCPUs (Intel Xeon).", "PBEsol+U single point with band energies, 3 runs (8 atoms, 7×7×7 k-mesh, spin-polarised): from 24 s (bands at 10 k-points) to 33 s (bands at 55 k-points) on 4 vCPUs (Intel Xeon), summing to 90 s.", "PBEsol+U DFPT Γ-point phonons, permittivity and Born charges with their ground state (8 atoms, 5×5×5 k-mesh, further k-points of its own for the field's response, spin-polarised): 2.2 min on 16 vCPUs (Intel Xeon).", "Together these used 3.3 vCPU-hours."]}}